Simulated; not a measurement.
{"formula": "Mn2CoSn3", "space_group": "Cmmm", "property": "surface energy and work function", "of": {"face": "(0 1 0)", "termination": "half a plane of CoSn, with Sn at 1.53 Å beneath it as cut"}, "method": {"name": "r²SCAN on a slab", "program": "dft", "known_error": "In our r²SCAN tests on four faces of Fe and Ni, work functions were 0.25 to 1.0 eV too low, and Fe's mean surface energy matched measurement; other magnets' are untested."}, "notes": ["The slab was started in the crystal's magnetic order, and no other was tried at the face.", "The surface stress is rough: in our test on one face of a metal, it went from 0.8 to 1.9 N/m with the mesh and the thickness.", "The moments are sizes, for each element's outermost atoms, however deep those lie. Each is within a sphere whose radius is about 0.4 of its atom's shortest bond, so a change in that bond at the face changes the value by that alone.", "The cut leaves half of one plane on each side, and a face that ends in a whole plane can have very different values.", "The cut breaks 8.0 Co–Sn (2.73 Å), 8.0 Mn–Co (2.69 Å), 8.0 Mn–Sn (2.69 Å) and 4.0 Sn–Sn (3.06 Å) bonds per nm², for the two new faces together.", "The slab is bare and stoichiometric. A learned potential (PET-OMat) chose its cut and starting positions, from which r²SCAN relaxed it. A reconstruction may have been missed, and no other thickness was tried.", "The values leave out spin–orbit coupling.", "The remaining notes are on the crystal's structure and ground state.", "r²SCAN puts the magnetic metals Cr, Fe and Co too low in energy beside many of their compounds, so one that has been made can seem unstable, most of all where that element is among its competing phases. r²SCAN puts grey tin, the reference for Sn, about 0.1 eV per atom too far below white tin, the metal (against the real difference in Mehl et al., arXiv:2010.07168). So a metal's formation energy can be about 0.1 eV too high for each Sn atom, as our fit to measured intermetallics also finds, with a wide scatter. That changes its energy above the hull only where elemental Sn is a competing phase.", "r²SCAN can give a metal moments that are too large, or that the real one lacks, and can choose the wrong order.", "r²SCAN's large moments on Mn made several metals' volumes over 5% too large in our tests."], "structure": {"cell": {"a": 5.53, "b": 9.229, "c": 4.528}, "sites": [["Mn", "4e", 0.25, 0.25, 0], ["Co", "2a", 0, 0, 0], ["Sn", "2b", 0.5, 0, 0], ["Sn", "4j", 0, 0.1659, 0.5]], "relaxed_in": "r²SCAN", "starting_structure": "a calculated one from the Open Quantum Materials Database", "slab": {"atoms": 36, "thickness_A": 13.8, "surface_cell": {"a": 5.53, "b": 9.06, "gamma": 90.0}}}, "values": {"surface_energy_J_per_m2": 0.99, "work_function_eV": 4.28, "tensile_surface_stress_averaged_over_directions_N_per_m": 0.9, "outer_atoms_move_out_from_slab_middle_A": {"Sn": 0.09, "Co": -0.25}, "moment_within_spheres_of_topmost_atoms_μB": {"Co": 1.75, "Mn": 3.58}, "their_moment_within_spheres_in_the_crystal_μB": {"Co": 1.65, "Mn": 3.46}}, "ground_state": {"method": "r²SCAN", "program": "dft", "energy_above_hull_meV_per_atom": 78, "magnetic_order": "ferromagnetic"}, "notes_on_the_results": {"notes": ["Another cut of this face gives 1.0 J/m², as the mean of its two sides."]}, "run_times": {"this_property": ["The learned potential PET-OMat, first guess at the structure, which DFT may not use (6 atoms): 7 s on 4 vCPUs (AMD EPYC).", "The learned potential PET-OMat, screening and relaxations of candidate slabs, 3 runs (at most 96 atoms): from 32 s (1 face) to 2.6 min (12 faces) on 16 vCPUs (AMD EPYC), summing to 3.8 min.", "r²SCAN relaxation in a fixed cell, 5 runs (spin-polarised, cell with vacuum): from 53 s (18 atoms, 49 k-points, 4 steps) to 4.1 min (36 atoms, 28 k-points, 5 steps) on 16 vCPUs (Intel Xeon), summing to 9.1 min.", "r²SCAN relaxation in a fixed cell (36 atoms, 28 k-points, spin-polarised, cell with vacuum, 5 steps): 6 s on one H100 GPU.", "r²SCAN single point, 5 runs (spin-polarised): from 53 s (6 atoms, 1,815 k-points) to 15 min (12 atoms, 900 k-points) on 4 vCPUs, summing to 35 min.", "r²SCAN single point, 7 runs (spin-polarised): from 29 s (12 atoms, 900 k-points) to 3.6 min (18 atoms, 132 k-points, cell with vacuum) on 16 vCPUs, summing to 13 min.", "Together these used 9.2 vCPU-hours and 6 s of an H100.", "These runs were for 6 cuts of its faces together."]}}